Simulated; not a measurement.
{"formula": "HfTiZn", "space_group": "P4/mmm", "property": "relaxed structure and formation energy", "method": {"name": "r²SCAN", "program": "dft", "known_error": "On alloys and other crystals with few anions or none in our tests, it missed measured formation enthalpies by 0.05 eV per atom and volumes by 1.5% on average. Its competing phases and elements may have used any of our builds. Put on one zero, their energies agreed within 0.13 meV per atom in nine of ten, but about one magnetic run in fifty ended in another state."}, "notes": ["A learned potential took the relaxation's first steps, and DFT finished it. No distortion of lower symmetry was looked for, except any that an order of spins or orbitals brings, so the crystal may be unstable against one.", "The values with spin–orbit coupling rest on a further run, with no atom moved. All the others leave it out.", "The hull is built from a list of measured and predicted phases of these elements, in the same method. Most of those were relaxed by a learned potential and then loosely by DFT, which in a few left the potential's cell as it was.", "In our tests the cohesive energies of 22 transition metals missed by 0.4 eV per atom on average, and a compound carries its elements' errors in proportion.", "The states at the Fermi level are averaged over about 0.1 eV.", "A label such as Zn1 counts that element's sites, in the structure's order.", "The formation energy is relative to hcp Hf, ω-Ti (lower in r²SCAN than its usual form) and hcp Zn."], "values": {"formation_energy_eV_per_atom": -0.173, "energy_above_hull_meV_per_atom": 18, "cohesive_energy_eV_per_atom": 4.35, "band_gap_eV": 0.0, "states_at_fermi_level_per_eV_per_atom": 0.83, "unenhanced_sommerfeld_coefficient_mJ_per_K2_per_mol_of_atoms": 1.96, "density_g_per_cm3": 9.06, "volume_Å3_per_atom": 17.82, "magnetic_order": "none", "formation_energy_with_spin_orbit_eV_per_atom": -0.176, "band_gap_with_spin_orbit_eV": 0.0, "states_at_fermi_level_with_spin_orbit_per_eV_per_atom": 0.77, "dimensions_of_bonding": 3, "is_polar": false, "nearest_neighbours_Å": {"Ti–Zn": 2.76, "Hf–Zn": 2.88}, "neighbours": {"Hf": "4 Zn at 2.88 Å, 4 Ti at 2.94 Å and 5 Hf (4 at 3.15 and 1 at 3.67 Å) [1 more Zn at 3.55 Å]", "Ti": "4 Zn at 2.76 Å, 4 Hf at 2.94 Å and 5 Ti (4 at 3.15 and 1 at 3.25 Å)", "Zn1": "8 Ti at 2.76 Å and 4 Zn at 3.15 Å", "Zn2": "8 Hf at 2.88 Å and 4 Zn at 3.15 Å [cuboctahedron]"}, "lowest_mixture_of_other_formulas": [{"formula": "Hf2Zn", "space_group": "I4/mmm", "share_of_atoms": 0.5, "formation_energy_eV_per_atom": -0.202, "structure_is_from": "the Materials Project"}, {"formula": "Ti2Zn", "space_group": "I4/mmm", "share_of_atoms": 0.5, "formation_energy_eV_per_atom": -0.18, "structure_is_from": "the Materials Project"}], "energy_above_that_mixture_meV_per_atom": 18}, "structure": {"cell": {"a": 3.151, "c": 10.768}, "sites": [["Hf", "2g", 0, 0, 0.3298], ["Ti", "2h", 0.5, 0.5, 0.1511], ["Zn", "1a", 0, 0, 0], ["Zn", "1d", 0.5, 0.5, 0.5]], "relaxed_in": "r²SCAN", "before_relaxation": {"source": "a calculated one from the Open Quantum Materials Database", "space_group": "P4/mmm", "cell": {"a": 3.146, "c": 10.872}, "sites": [["Hf", "2g", 0, 0, 0.3281], ["Ti", "2h", 0.5, 0.5, 0.1518], ["Zn", "1a", 0, 0, 0], ["Zn", "1d", 0.5, 0.5, 0.5]]}}, "notes_on_the_results": {"notes": ["Another structure of this formula, one from OQMD in space group P4/nmm, lies 9 meV per atom below the crystal. That structure has a formation energy of −0.182 eV per atom and 17.8 Å³ per atom, and is listed with 6 atoms in its primitive cell. On its own mesh of k-points, that structure's gap is zero in r²SCAN.", "No lower state came from starting with parallel or opposed spins."]}, "run_times": {"relaxation_and_ground_state": ["The learned potential PET-MAD, first guess at the structure, which DFT may not use (6 atoms): 13 s on 4 vCPUs (Intel Xeon).", "r²SCAN single point, 11 runs: from 4 s (6 atoms, 288 k-points, light settings) to 50 s (12 atoms, 144 k-points, spin-polarised, light settings) on 4 vCPUs (AMD EPYC), summing to 3.3 min.", "r²SCAN relaxation (6 atoms, 392 k-points, 6 steps): 22 s on 4 vCPUs (AMD EPYC).", "r²SCAN relaxation (6 atoms, 768 k-points, 5 steps): 11 s on 16 vCPUs (AMD EPYC).", "r²SCAN single point with band energies (6 atoms, 400 k-points, bands at 207 k-points): 22 s on 4 vCPUs (AMD EPYC).", "r²SCAN single point with density of states (6 atoms, 243 k-points, 1,944-point k-mesh for the density of states): 14 s on 4 vCPUs (AMD EPYC).", "r²SCAN+SOC single point with density of states (6 atoms, 243 k-points, 1,944-point k-mesh for the density of states): 13 s on 16 vCPUs (AMD EPYC).", "Together these used 24 vCPU-minutes."]}}